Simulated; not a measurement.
{"pair": "Sn–I", "atomic_numbers": [50, 53], "series": ["Short-range repulsion between Sn and another atom", "Short-range repulsion between I and another atom"], "about": "The energy of two neutral atoms as they're pushed together, over that of the separate atoms in the same method. It sets how an ion scatters and slows in plasma etching, sputtering and implantation. Each value is that of the lowest electronic state found with the nuclei at rest. A real collision can be too fast to stay in that state, and can eject electrons, and in a solid the neighbours change the last few eV.", "method": "All-electron calculations in PySCF, spin-unrestricted, with scalar relativity (spin-free X2C), Gaussian nuclei, density fitting and no spin–orbit coupling. The basis is Dyall's uncontracted all-electron triple-zeta one, to which we added even-tempered diffuse functions, and d and f functions in its gaps. It has no counterpoise correction. Of the functionals, r²SCAN is the main one, and only ωB97M-V has a term for dispersion.", "search": "At each distance r²SCAN searched the spins and the numbers of filled σ, π, δ and φ orbitals, in the like double-zeta basis, with real orbitals and the symmetry C2v. It moved one electron at a time, tried the neighbouring distances' configurations and orbitals, and tried opposite spins on the two atoms. The other methods ranked up to twelve of its configurations within 2 eV of its lowest, in that basis. Its own lowest few and each of theirs were then run in the triple-zeta basis, where each method gives its lowest. They all start from r²SCAN's orbitals, so they can miss a state that it puts higher or lacks, as where Hartree–Fock would part the two spins further, or slide into another of the same symmetry. No solution's stability was tested, so one may be a saddle point, and too high. For each free atom, up to eight within 2 eV were run in every method. A d-block atom was also run from every high-spin filling of its s and d orbitals, and of their hybrids. Under about 100 eV, Hartree–Fock then made a like search of its own for the pair, and gives the lower of its two results. MP2 and CCSD(T) weren't run on that search's states.", "correlated_methods": "CCSD(T) is unrestricted MP2 in the triple-zeta basis, plus the difference between CCSD(T) and MP2 in the double-zeta one, without its highest empty orbitals. For the pair it's the lowest over the configurations that are lowest in r²SCAN, ωB97M-V or MP2. A run with an amplitude over 0.6 has broken down, and isn't counted, for the pair or for an atom. CCSD(T) also needs the same Hartree–Fock determinant in both bases. So under 100 eV it isn't given where a jump in the difference between their MP2 correlation energies suggests otherwise, as at about 0.2% of points. MP2 and CCSD(T) correlate the outer 31 of the 103 electrons, and are given only at distances where a gap still lies between those and the rest. In MP2 tests of four heavy pairs that freeze shallow shells, that raised the repulsion by up to 4% at 20 to 110 eV, and by up to 16% at a few eV.", "formulas": "ZBL, Kr–C and Molière aren't calculations of this pair. They're the general screened Coulomb formulas that simulators of sputtering and implantation use, with the last two on Firsov's screening length, as in SDTrimSP's manual (Mutzke et al., report IPP 2019-02).", "numerical_checks": "A sample of 89 pairs was searched again, about twice as widely. Atoms with open d shells are the hardest to search, and there is one such atom in 39 of those pairs, and two in 14. Of the sample's 1845 distances, the second search was over 0.05 eV lower at 5 (at worst by 0.08 eV, for Mg–La at 2.2 Å, or 4% of its energy of 2.11 eV), and the first at 4 (at worst by 0.12 eV, for Br–Zr at 2 Å, or 7.1% of its energy of -1.67 eV). At 24 test geometries of 12 pairs, a much finer grid, exact integrals on the same density, and dropping fewer nearly dependent functions each moved r²SCAN's repulsion by at most 0.004 eV, and at most 0.7%.", "lab_check": "This sort of pair hasn't been checked against measurements, which we have only for pairs of noble gases. Pairs of noble gases missed our check against 26 curves of 14 pairs, which were fitted to the scattering of fast beams between 1954 and 1974, and mostly come from one review (Leonas, Sov. Phys. Usp. 15, 266 (1973)). At the middles of those curves, from 0.4 to 78 eV, r²SCAN's closest approach is off by a mean 5.4% (the mark was 5%, the signed mean is +3.7% and the worst 13%), CCSD(T)'s by 5.4% and the ZBL formula's by 9.7%. In its changes between pairs, of a mean 0.61 Å, r²SCAN is off by 21% (the mark was a third), with the right sign in 219 of the 222 over 0.1 Å.", "doubts": ["Some of these results are doubtful; see the notes after them."], "free_atoms_in_r²SCAN": {"Sn": {"spin": 2, "highest_filled_level_eV": -4.41}, "I": {"spin": 1, "highest_filled_level_eV": -7.0}}, "energies_eV": [{"distance_Å": 0.35, "r²SCAN": 9626.9, "LDA": 9599.5, "PBE0": 9620.7, "ωB97M-V": 9626.7, "Hartree–Fock": 9642.2, "ZBL": 10043.9, "Kr–C": 9226.2, "Molière": 10458.7}, {"distance_Å": 0.4, "r²SCAN": 6739.4, "LDA": 6716.9, "PBE0": 6735.6, "ωB97M-V": 6740.6, "Hartree–Fock": 6756.5, "ZBL": 6919.9, "Kr–C": 6309.3, "Molière": 7480.4}, {"distance_Å": 0.45, "r²SCAN": 4886.3, "LDA": 4864.9, "PBE0": 4883.4, "ωB97M-V": 4888.1, "Hartree–Fock": 4908.3, "ZBL": 4902.5, "Kr–C": 4430.7, "Molière": 5464.4}, {"distance_Å": 0.5, "r²SCAN": 3619.3, "LDA": 3599.8, "PBE0": 3616.9, "ωB97M-V": 3621.2, "Hartree–Fock": 3642.4, "ZBL": 3552.6, "Kr–C": 3180.7, "Molière": 4054.0}, {"distance_Å": 0.6, "r²SCAN": 2044.8, "LDA": 2029.7, "PBE0": 2043.9, "ωB97M-V": 2047.9, "Hartree–Fock": 2066.7, "ZBL": 1966.2, "Kr–C": 1727.5, "Molière": 2306.2}, {"distance_Å": 0.7, "r²SCAN": 1203.9, "LDA": 1192.2, "PBE0": 1203.4, "ωB97M-V": 1206.5, "Hartree–Fock": 1221.0, "ZBL": 1147.1, "Kr–C": 989.4, "Molière": 1352.7}, {"distance_Å": 0.8, "r²SCAN": 760.5, "LDA": 751.0, "PBE0": 760.2, "ωB97M-V": 763.0, "Hartree–Fock": 775.2, "MP2": 764.7, "CCSD(T)": 767.5, "ZBL": 696.0, "Kr–C": 588.8, "Molière": 810.6}, {"distance_Å": 0.9, "r²SCAN": 485.0, "LDA": 477.5, "PBE0": 484.5, "ωB97M-V": 486.5, "Hartree–Fock": 496.6, "MP2": 486.8, "CCSD(T)": 489.2, "ZBL": 435.7, "Kr–C": 360.3, "Molière": 493.6}, {"distance_Å": 1.0, "r²SCAN": 308.6, "LDA": 303.0, "PBE0": 308.1, "ωB97M-V": 309.6, "Hartree–Fock": 316.3, "MP2": 309.4, "CCSD(T)": 310.9, "ZBL": 279.9, "Kr–C": 225.1, "Molière": 304.4}, {"distance_Å": 1.1, "r²SCAN": 198.8, "LDA": 194.5, "PBE0": 198.4, "ωB97M-V": 199.5, "Hartree–Fock": 204.2, "MP2": 198.7, "CCSD(T)": 199.9, "ZBL": 183.9, "Kr–C": 142.7, "Molière": 189.6}, {"distance_Å": 1.2, "r²SCAN": 130.6, "LDA": 127.1, "PBE0": 130.3, "ωB97M-V": 131.1, "Hartree–Fock": 134.7, "MP2": 130.0, "CCSD(T)": 131.1, "ZBL": 123.4, "Kr–C": 91.6, "Molière": 119.0}, {"distance_Å": 1.3, "r²SCAN": 87.31, "LDA": 84.46, "PBE0": 87.12, "ωB97M-V": 87.68, "Hartree–Fock": 90.71, "MP2": 86.61, "CCSD(T)": 87.56, "ZBL": 84.3, "Kr–C": 59.33, "Molière": 75.29}, {"distance_Å": 1.4, "r²SCAN": 59.05, "LDA": 56.6, "PBE0": 58.91, "ωB97M-V": 59.33, "Hartree–Fock": 62.02, "MP2": 58.33, "CCSD(T)": 59.19, "ZBL": 58.58, "Kr–C": 38.71, "Molière": 47.9}, {"distance_Å": 1.5, "r²SCAN": 39.99, "LDA": 37.85, "PBE0": 39.88, "ωB97M-V": 40.21, "Hartree–Fock": 42.67, "MP2": 39.32, "CCSD(T)": 40.11, "ZBL": 41.33, "Kr–C": 25.41, "Molière": 30.63}, {"distance_Å": 1.6, "r²SCAN": 26.81, "LDA": 24.92, "PBE0": 26.72, "ωB97M-V": 26.98, "Hartree–Fock": 29.25, "MP2": 26.22, "CCSD(T)": 26.93, "ZBL": 29.57, "Kr–C": 16.76, "Molière": 19.67}, {"distance_Å": 1.8, "r²SCAN": 10.98, "LDA": 9.504, "PBE0": 10.93, "ωB97M-V": 11.1, "Hartree–Fock": 13.03, "MP2": 10.58, "CCSD(T)": 11.13, "ZBL": 15.68, "Kr–C": 7.384, "Molière": 8.208}, {"distance_Å": 2.0, "r²SCAN": 3.072, "LDA": 1.915, "PBE0": 3.061, "ωB97M-V": 3.182, "Hartree–Fock": 4.822, "MP2": 2.84, "CCSD(T)": 3.261, "ZBL": 8.65, "Kr–C": 3.296, "Molière": 3.468}, {"distance_Å": 2.2, "r²SCAN": -0.756, "LDA": -1.686, "PBE0": -0.735, "ωB97M-V": -0.626, "Hartree–Fock": 0.793, "MP2": -0.852, "CCSD(T)": -0.538, "ZBL": 4.915, "Kr–C": 1.486, "Molière": 1.48}, {"distance_Å": 2.4, "r²SCAN": -2.46, "LDA": -3.24, "PBE0": -2.418, "ωB97M-V": -2.305, "Hartree–Fock": -1.046, "MP2": -2.459, "CCSD(T)": -2.223, "ZBL": 2.856, "Kr–C": 0.676, "Molière": 0.637}], "closest_approach": {"about": "The turning point of a head-on collision with that energy in the centre-of-mass frame, by interpolating each method's energies.", "values": [{"energy_eV": 1, "distance_Å": {"r²SCAN": 2.089, "LDA": 2.038, "PBE0": 2.089, "ωB97M-V": 2.095, "Hartree–Fock": 2.185, "MP2": 2.08, "CCSD(T)": 2.099, "ZBL": 2.804, "Kr–C": 2.3, "Molière": 2.293}, "formulas'_errors_in_%_of_r²SCAN's_distance": {"ZBL": 34.2, "Kr–C": 10.1, "Molière": 9.8}, "of_the_methods_but_Hartree–Fock": {"spread_in_%_of_r²SCAN's_distance": 2.9, "against_ZBL": "all stop the atoms closer together"}}, {"energy_eV": 3, "distance_Å": {"r²SCAN": 2.003, "LDA": 1.96, "PBE0": 2.002, "ωB97M-V": 2.007, "Hartree–Fock": 2.073, "MP2": 1.994, "CCSD(T)": 2.01, "ZBL": 2.382, "Kr–C": 2.024, "Molière": 2.034}, "formulas'_errors_in_%_of_r²SCAN's_distance": {"ZBL": 18.9, "Kr–C": 1.0, "Molière": 1.6}, "of_the_methods_but_Hartree–Fock": {"spread_in_%_of_r²SCAN's_distance": 2.5, "against_ZBL": "all stop the atoms closer together"}}, {"energy_eV": 10, "distance_Å": {"r²SCAN": 1.818, "LDA": 1.791, "PBE0": 1.818, "ωB97M-V": 1.821, "Hartree–Fock": 1.859, "MP2": 1.811, "CCSD(T)": 1.822, "ZBL": 1.95, "Kr–C": 1.726, "Molière": 1.755}, "formulas'_errors_in_%_of_r²SCAN's_distance": {"ZBL": 7.2, "Kr–C": -5.1, "Molière": -3.5}, "of_the_methods_but_Hartree–Fock": {"spread_in_%_of_r²SCAN's_distance": 1.7, "against_ZBL": "all stop the atoms closer together"}}, {"energy_eV": 30, "distance_Å": {"r²SCAN": 1.572, "LDA": 1.556, "PBE0": 1.572, "ωB97M-V": 1.574, "Hartree–Fock": 1.593, "MP2": 1.567, "CCSD(T)": 1.573, "ZBL": 1.596, "Kr–C": 1.46, "Molière": 1.505}, "formulas'_errors_in_%_of_r²SCAN's_distance": {"ZBL": 1.5, "Kr–C": -7.1, "Molière": -4.3}, "of_the_methods_but_Hartree–Fock": {"spread_in_%_of_r²SCAN's_distance": 1.1, "against_ZBL": "all stop the atoms closer together"}}, {"energy_eV": 100, "distance_Å": {"r²SCAN": 1.266, "LDA": 1.258, "PBE0": 1.265, "ωB97M-V": 1.267, "Hartree–Fock": 1.275, "MP2": 1.264, "CCSD(T)": 1.267, "ZBL": 1.255, "Kr–C": 1.18, "Molière": 1.238}, "formulas'_errors_in_%_of_r²SCAN's_distance": {"ZBL": -0.9, "Kr–C": -6.8, "Molière": -2.2}, "of_the_methods_but_Hartree–Fock": {"spread_in_%_of_r²SCAN's_distance": 0.7, "against_ZBL": "all stop the atoms farther apart"}}, {"energy_eV": 300, "distance_Å": {"r²SCAN": 1.006, "LDA": 1.002, "PBE0": 1.006, "ωB97M-V": 1.007, "Hartree–Fock": 1.012, "MP2": 1.007, "CCSD(T)": 1.008, "ZBL": 0.984, "Kr–C": 0.938, "Molière": 1.003}, "formulas'_errors_in_%_of_r²SCAN's_distance": {"ZBL": -2.2, "Kr–C": -6.7, "Molière": -0.3}, "of_the_methods_but_Hartree–Fock": {"spread_in_%_of_r²SCAN's_distance": 0.6, "against_ZBL": "all stop the atoms farther apart"}}, {"energy_eV": 1000, "distance_Å": {"r²SCAN": 0.739, "LDA": 0.737, "PBE0": 0.739, "ωB97M-V": 0.74, "Hartree–Fock": 0.743, "ZBL": 0.727, "Kr–C": 0.698, "Molière": 0.759}, "formulas'_errors_in_%_of_r²SCAN's_distance": {"ZBL": -1.7, "Kr–C": -5.6, "Molière": 2.6}, "of_the_methods_but_Hartree–Fock": {"spread_in_%_of_r²SCAN's_distance": 0.4, "against_ZBL": "all stop the atoms farther apart"}}, {"energy_eV": 3000, "distance_Å": {"r²SCAN": 0.532, "LDA": 0.531, "PBE0": 0.532, "ωB97M-V": 0.532, "Hartree–Fock": 0.533, "ZBL": 0.528, "Kr–C": 0.509, "Molière": 0.553}, "formulas'_errors_in_%_of_r²SCAN's_distance": {"ZBL": -0.8, "Kr–C": -4.3, "Molière": 3.9}, "of_the_methods_but_Hartree–Fock": {"spread_in_%_of_r²SCAN's_distance": 0.2, "against_ZBL": "all stop the atoms farther apart"}}]}, "momentum_transfer_cross_section": {"about": "The classical scattering integral of 1 − cos θ over the impact area, at that energy in the centre-of-mass frame, by our own quadrature. A calculated curve counts only where it's positive, so the pair's attraction is left out. The nuclear stopping is the energy that the moving atom loses to one at rest, integrated over the impact area, and so is that area times half its loss in a head-on collision. It's for the elements' mean masses, and leaves out electronic stopping.", "values": [{"energy_eV": 100, "area_Å²": {"r²SCAN": 5.82, "LDA": 5.74, "PBE0": 5.82, "ωB97M-V": 5.83, "Hartree–Fock": 5.92, "MP2": 5.8, "CCSD(T)": 5.83, "ZBL": 5.7, "Kr–C": 4.97, "Molière": 5.4}, "formulas'_errors_in_%_of_r²SCAN's_area": {"ZBL": -2.1, "Kr–C": -14.6, "Molière": -7.2}, "nuclear_stopping": {"Sn on I": {"energy_in_the_laboratory_eV": 194, "eV_Å²": {"r²SCAN": 563.0, "ZBL": 551.0}}, "I on Sn": {"energy_in_the_laboratory_eV": 207, "eV_Å²": {"r²SCAN": 602.0, "ZBL": 589.0}}}}, {"energy_eV": 300, "area_Å²": {"r²SCAN": 3.73, "LDA": 3.7, "PBE0": 3.72, "ωB97M-V": 3.73, "Hartree–Fock": 3.77, "MP2": 3.73, "CCSD(T)": 3.74, "ZBL": 3.57, "Kr–C": 3.23, "Molière": 3.64}, "formulas'_errors_in_%_of_r²SCAN's_area": {"ZBL": -4.1, "Kr–C": -13.3, "Molière": -2.4}, "nuclear_stopping": {"Sn on I": {"energy_in_the_laboratory_eV": 581, "eV_Å²": {"r²SCAN": 1080.0, "ZBL": 1040.0}}, "I on Sn": {"energy_in_the_laboratory_eV": 621, "eV_Å²": {"r²SCAN": 1160.0, "ZBL": 1110.0}}}}, {"energy_eV": 1000, "area_Å²": {"r²SCAN": 2.12, "LDA": 2.1, "PBE0": 2.12, "ωB97M-V": 2.12, "Hartree–Fock": 2.14, "ZBL": 2.01, "Kr–C": 1.85, "Molière": 2.17}, "formulas'_errors_in_%_of_r²SCAN's_area": {"ZBL": -5.0, "Kr–C": -12.5, "Molière": 2.3}, "nuclear_stopping": {"Sn on I": {"energy_in_the_laboratory_eV": 1935, "eV_Å²": {"r²SCAN": 2050.0, "ZBL": 1940.0}}, "I on Sn": {"energy_in_the_laboratory_eV": 2069, "eV_Å²": {"r²SCAN": 2190.0, "ZBL": 2080.0}}}}, {"energy_eV": 3000, "area_Å²": {"r²SCAN": 1.13, "LDA": 1.13, "PBE0": 1.13, "ωB97M-V": 1.13, "Hartree–Fock": 1.14, "ZBL": 1.1, "Kr–C": 1.02, "Molière": 1.21}, "formulas'_errors_in_%_of_r²SCAN's_area": {"ZBL": -2.7, "Kr–C": -9.6, "Molière": 7.3}, "nuclear_stopping": {"Sn on I": {"energy_in_the_laboratory_eV": 5806, "eV_Å²": {"r²SCAN": 3280.0, "ZBL": 3190.0}}, "I on Sn": {"energy_in_the_laboratory_eV": 6207, "eV_Å²": {"r²SCAN": 3510.0, "ZBL": 3410.0}}}}]}, "electronic_states": {"about": "In r²SCAN. The screening is the energy as a share of the bare nuclei's repulsion. The spin is the excess of electrons with one spin over those with the other, or 2S. Where S² is well over S(S + 1), the determinant mixes several spin states, and its spin needn't be the true ground state's. Other methods' spins are given where their lowest configuration's differs. A dipole is positive if the second atom's end is. The next configuration's energy is over the lowest's, and is given only where one that was run lies within 1 eV. It has to differ in its numbers of σ, π, δ or φ electrons, or of doubly filled orbitals.", "values": [{"distance_Å": 0.35, "screening": 0.0883, "electrons": "38 σ, 41 π, 20 δ, 4 φ", "spin": 1, "S²": 0.75, "highest_filled_level_eV": -1.22, "dipole_D": 2.77, "next_configuration_eV": 0.12, "starts_tried": 7}, {"distance_Å": 0.4, "screening": 0.0706, "electrons": "38 σ, 41 π, 20 δ, 4 φ", "spin": 1, "S²": 0.75, "highest_filled_level_eV": -1.43, "dipole_D": 3.33, "next_configuration_eV": 0.77, "starts_tried": 8}, {"distance_Å": 0.45, "screening": 0.0576, "electrons": "38 σ, 41 π, 20 δ, 4 φ", "spin": 1, "S²": 0.75, "highest_filled_level_eV": -3.35, "dipole_D": 1.04, "starts_tried": 12}, {"distance_Å": 0.5, "screening": 0.0474, "electrons": "38 σ, 41 π, 20 δ, 4 φ", "spin": 1, "S²": 0.76, "highest_filled_level_eV": -4.8, "dipole_D": 0.88, "starts_tried": 18}, {"distance_Å": 0.6, "screening": 0.0322, "electrons": "38 σ, 44 π, 20 δ, 1 φ", "spin": 1, "S²": 1.74, "highest_filled_level_eV": -5.66, "dipole_D": -0.24, "next_configuration_eV": 0.64, "starts_tried": 31}, {"distance_Å": 0.7, "screening": 0.0221, "electrons": "39 σ, 46 π, 18 δ", "spin": 5, "S²": 8.75, "highest_filled_level_eV": -4.37, "dipole_D": 0.44, "spin_in_other_methods": {"LDA": 1}, "next_configuration_eV": 0.25, "starts_tried": 28}, {"distance_Å": 0.8, "screening": 0.0159, "electrons": "41 σ, 45 π, 17 δ", "spin": 3, "S²": 3.8, "highest_filled_level_eV": -3.0, "dipole_D": -1.67, "spin_in_other_methods": {"Hartree–Fock": 5}, "next_configuration_eV": 0.03, "starts_tried": 28}, {"distance_Å": 0.9, "screening": 0.0114, "electrons": "43 σ, 44 π, 16 δ", "spin": 1, "S²": 0.76, "highest_filled_level_eV": -2.24, "dipole_D": 0.62, "next_configuration_eV": 0.04, "starts_tried": 22}, {"distance_Å": 1.0, "screening": 0.00809, "electrons": "42 σ, 45 π, 16 δ", "spin": 1, "S²": 0.77, "highest_filled_level_eV": -2.19, "dipole_D": 1.41, "next_configuration_eV": 0.79, "starts_tried": 16}, {"distance_Å": 1.1, "screening": 0.00573, "electrons": "42 σ, 45 π, 16 δ", "spin": 1, "S²": 0.76, "highest_filled_level_eV": -2.38, "dipole_D": 1.97, "starts_tried": 13}, {"distance_Å": 1.2, "screening": 0.00411, "electrons": "42 σ, 45 π, 16 δ", "spin": 1, "S²": 0.76, "highest_filled_level_eV": -2.56, "dipole_D": 2.24, "starts_tried": 12}, {"distance_Å": 1.3, "screening": 0.00297, "electrons": "42 σ, 45 π, 16 δ", "spin": 1, "S²": 0.76, "highest_filled_level_eV": -2.72, "dipole_D": 2.39, "starts_tried": 12}, {"distance_Å": 1.4, "screening": 0.00217, "electrons": "42 σ, 45 π, 16 δ", "spin": 1, "S²": 0.76, "highest_filled_level_eV": -2.84, "dipole_D": 2.48, "starts_tried": 12}, {"distance_Å": 1.5, "screening": 0.00157, "electrons": "42 σ, 45 π, 16 δ", "spin": 1, "S²": 0.76, "highest_filled_level_eV": -2.94, "dipole_D": 2.51, "starts_tried": 12}, {"distance_Å": 1.6, "screening": 0.00112, "electrons": "42 σ, 45 π, 16 δ", "spin": 1, "S²": 0.76, "highest_filled_level_eV": -3.02, "dipole_D": 2.48, "starts_tried": 10}, {"distance_Å": 1.8, "screening": 0.000518, "electrons": "42 σ, 45 π, 16 δ", "spin": 1, "S²": 0.76, "highest_filled_level_eV": -3.2, "dipole_D": 2.19, "starts_tried": 9}, {"distance_Å": 2.0, "screening": 0.000161, "electrons": "42 σ, 45 π, 16 δ", "spin": 1, "S²": 0.76, "highest_filled_level_eV": -3.41, "dipole_D": 1.59, "starts_tried": 9}, {"distance_Å": 2.2, "screening": -4.36e-05, "electrons": "42 σ, 45 π, 16 δ", "spin": 1, "S²": 0.76, "highest_filled_level_eV": -3.66, "dipole_D": 0.74, "starts_tried": 9}, {"distance_Å": 2.4, "screening": -0.000155, "electrons": "42 σ, 45 π, 16 δ", "spin": 1, "S²": 0.76, "highest_filled_level_eV": -3.92, "dipole_D": -0.28, "starts_tried": 9}]}, "convergence_with_the_basis": [{"distance_Å": 0.5, "r²SCAN_eV": {"double_zeta": 3664.6, "triple_zeta": 3619.3, "quadruple_zeta": 3590.3}, "triple_over_quadruple_in_%": 0.8}, {"distance_Å": 1.0, "r²SCAN_eV": {"double_zeta": 313.2, "triple_zeta": 308.6, "quadruple_zeta": 307.7}, "triple_over_quadruple_in_%": 0.3}, {"distance_Å": 1.6, "r²SCAN_eV": {"double_zeta": 27.11, "triple_zeta": 26.81, "quadruple_zeta": 26.62}, "triple_over_quadruple_in_%": 0.7}, {"distance_Å": 2.0, "r²SCAN_eV": {"double_zeta": 3.147, "triple_zeta": 3.072, "quadruple_zeta": 3.027}, "triple_over_quadruple_in_%": 1.5}], "against_VASP": {"about": "How close VASP's PAW files can come. These are other runs than those above: r²SCAN without spin and with Fermi smearing of 0.3 eV, for the pair and its atoms, so that both codes treat spin and occupations alike. The values are free energies. VASP had its PBE-made files, a cubic box of 11 Å and the stated cutoff. Its error is against PySCF with all electrons, and includes those of its frozen cores, its overlapping spheres, its cutoff and its box, and that of PySCF's basis. The box's reached 3.5% in tests with Cs, at 3 eV. VASP's error is given as a percentage only where the all-electron repulsion is over 3 eV. A null is a run that didn't converge or finish, as VASP's may not where its spheres overlap far.", "values": [{"distance_Å": 1.1, "all_electrons_eV": 199.0, "VASP_eV": {"Sn and I at 400 eV": 141.4, "Sn_d and I at 400 eV": 126.7, "Sn_sv_GW and I_sv_GW at 900 eV": 194.0}, "error_in_%": {"Sn and I at 400 eV": -28.9, "Sn_d and I at 400 eV": -36.3, "Sn_sv_GW and I_sv_GW at 900 eV": -2.5}}, {"distance_Å": 1.2, "all_electrons_eV": 130.7, "VASP_eV": {"Sn and I at 400 eV": 111.5, "Sn_d and I at 400 eV": 97.36, "Sn_sv_GW and I_sv_GW at 900 eV": 131.2}, "error_in_%": {"Sn and I at 400 eV": -14.7, "Sn_d and I at 400 eV": -25.5, "Sn_sv_GW and I_sv_GW at 900 eV": 0.4}}, {"distance_Å": 1.3, "all_electrons_eV": 87.43, "VASP_eV": {"Sn and I at 400 eV": 85.99, "Sn_d and I at 400 eV": 74.54, "Sn_sv_GW and I_sv_GW at 900 eV": 89.52}, "error_in_%": {"Sn and I at 400 eV": -1.6, "Sn_d and I at 400 eV": -14.7, "Sn_sv_GW and I_sv_GW at 900 eV": 2.4}}, {"distance_Å": 1.4, "all_electrons_eV": 59.16, "VASP_eV": {"Sn and I at 400 eV": 64.49, "Sn_d and I at 400 eV": 55.72, "Sn_sv_GW and I_sv_GW at 900 eV": 60.55}, "error_in_%": {"Sn and I at 400 eV": 9.0, "Sn_d and I at 400 eV": -5.8, "Sn_sv_GW and I_sv_GW at 900 eV": 2.3}}, {"distance_Å": 1.5, "all_electrons_eV": 40.11, "VASP_eV": {"Sn and I at 400 eV": 46.46, "Sn_d and I at 400 eV": 39.92, "Sn_sv_GW and I_sv_GW at 900 eV": 40.58}, "error_in_%": {"Sn and I at 400 eV": 15.8, "Sn_d and I at 400 eV": -0.5, "Sn_sv_GW and I_sv_GW at 900 eV": 1.2}}, {"distance_Å": 1.6, "all_electrons_eV": 26.93, "VASP_eV": {"Sn and I at 400 eV": 31.88, "Sn_d and I at 400 eV": 27.31, "Sn_sv_GW and I_sv_GW at 900 eV": 26.95}, "error_in_%": {"Sn and I at 400 eV": 18.4, "Sn_d and I at 400 eV": 1.4, "Sn_sv_GW and I_sv_GW at 900 eV": 0.1}}, {"distance_Å": 1.8, "all_electrons_eV": 11.1, "VASP_eV": {"Sn and I at 400 eV": 12.79, "Sn_d and I at 400 eV": 11.16, "Sn_sv_GW and I_sv_GW at 900 eV": 11.0}, "error_in_%": {"Sn and I at 400 eV": 15.2, "Sn_d and I at 400 eV": 0.5, "Sn_sv_GW and I_sv_GW at 900 eV": -0.9}}, {"distance_Å": 2.0, "all_electrons_eV": 3.204, "VASP_eV": {"Sn and I at 400 eV": 3.547, "Sn_d and I at 400 eV": 3.145, "Sn_sv_GW and I_sv_GW at 900 eV": 3.144}, "error_in_%": {"Sn and I at 400 eV": 10.7, "Sn_d and I at 400 eV": -1.8, "Sn_sv_GW and I_sv_GW at 900 eV": -1.9}}, {"distance_Å": 2.2, "all_electrons_eV": -0.608, "VASP_eV": {"Sn and I at 400 eV": -0.562, "Sn_d and I at 400 eV": -0.644, "Sn_sv_GW and I_sv_GW at 900 eV": -0.637}}, {"distance_Å": 2.4, "all_electrons_eV": -2.292, "VASP_eV": {"Sn and I at 400 eV": -2.299, "Sn_d and I at 400 eV": -2.309, "Sn_sv_GW and I_sv_GW at 900 eV": -2.307}}]}, "notes_on_the_results": {"doubts": ["At 0.8 Å a coupled-cluster amplitude is over 0.25, so one determinant describes the pair poorly, and MP2 and CCSD(T) are less sure there."]}, "run_times": ["a free atom's levels in PySCF, in r²SCAN and then Hartree–Fock, to choose its frozen core, 2 runs (1 atoms): 9 to 10 s each on 16 vCPUs (AMD EPYC).", "all-electron runs of a free atom in PySCF: a search of its configurations in r²SCAN, and then LDA, PBE0, ωB97M-V, Hartree–Fock, MP2 and CCSD(T), 2 runs (1 atoms): 31 to 57 s each on 16 vCPUs (AMD EPYC).", "all-electron runs of the pair at each distance in PySCF: a search of its configurations in r²SCAN, and then LDA, PBE0, ωB97M-V, Hartree–Fock, MP2 and CCSD(T) (2 atoms): 5,172 s on 32 vCPUs (AMD EPYC).", "a search of the pair's configurations, in all-electron Hartree–Fock in PySCF (2 atoms): 758 s on 32 vCPUs (Intel Xeon).", "all-electron r²SCAN single points without spin in PySCF, of the pair and its atoms (2 atoms): 109 s on 16 vCPUs (AMD EPYC)."]}